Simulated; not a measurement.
{"series": "On fluorides and fluorinated surfaces, a metal atom takes 4 OH in exchange for the surface's halide", "what_changes": "the surface", "about": "These values are gathered from the members' own records, and the series may have further members that aren't given here. A pair of members is compared in the methods that have both. The methods disagree on it if two put it in opposite orders, each by more than any stated margin, and it's otherwise too close to tell if one is within that margin. Signs are counted likewise. A percentage is null where the mean size is within the margin. Agreement between methods doesn't show that they're right.", "quantities": [{"quantity": "the energy to take up the last ligand from its acid, in eV", "methods_and_checks": ["A model of a step in thermal atomic layer etching. Materials and reagents are varied systematically, so this pair needn't be a known or workable etch. Each value is the energy of its equation's right side less the left, so a large positive one is a very unfavourable step. What isn't in square brackets is a gas. Each gas is the one written molecule, though some would condense or form dimers, as those of Al and Ga do strongly. Plane-wave PAW DFT, with no zero-point terms. Learned potentials proposed the structures, r²SCAN+rVV10 converged them, and any other method is a single point on those. RPBE has no dispersion term, so can put a state that dispersion binds, as it does a large adsorbed molecule, far too high. This sort missed our check against the temperatures at which chlorosilanes and TiCl₄ begin to etch fluoride powders, which tests only an order. Over 17 cases, the energy of an atom's whole removal from one flat face in r²SCAN+rVV10 put 28 of 38 like pairs (74%) in the measured order, where the mark was 75% and chance gives 50%. Those cases rest on seven slabs, and no other ligand or sort of surface was tested. With two or more ligands on the atom, one search alone can miss a far lower form. "], "members": [{"member": "HfF₄(100)", "note": "[Hf with 3 OH] + H₂O → [Hf with 4 OH] + HF. With 4 OH, 1 OH lies under the surface, and no way there was calculated. So that state's energy isn't that of binding on top.", "r²SCAN+rVV10": 0.41, "HSE06-D3(BJ)": 0.38, "rev-vdW-DF2": 0.38, "RPBE": 0.55, "ωB97M-V": 0.39}, {"member": "SnF₄(001)", "note": "[Sn with 3 OH] + H₂O → [Sn with 4 OH] + HF. With 3 OH, 1 OH lies under the surface, and no way there was calculated. So that state's energy isn't that of binding on top. On the surface SnH₄O₄F₂ is held as an anion, with a Bader charge of -1.2. With 4 OH, 2 OH lie under the surface, and no way there was calculated. So that state's energy isn't that of binding on top. Its own record lists a doubt.", "r²SCAN+rVV10": 0.03, "HSE06-D3(BJ)": -0.08, "rev-vdW-DF2": -0.12, "RPBE": -0.14, "ωB97M-V": 0.01}, {"member": "fluorinated monoclinic HfO₂(-111), with 18.3 F per nm²", "note": "[Hf with 3 OH] + H₂O → [Hf with 4 OH] + HF. It starts from a rebuilt surface, 1.19 eV below the prepared one in r²SCAN+rVV10, in which the Hf atom has already come out onto the surface, 6.3 Å from its site, and has 6 F as neighbours. An O and an F have also traded sites 8 Å from that atom, which gives 0.2 eV of that gain. With 3 OH, 1 of the surface's own O has changed site. That state's energy includes this, on which the methods can differ much. With 3 OH, the Hf atom has sunk back towards the slab, which undoes part of the rebuilding. On the surface HfH₄O₄F₂ is held as an anion, with a Bader charge of -1.3. With 4 OH, 1 OH lies under the surface, and no way there was calculated. So that state's energy isn't that of binding on top. With 4 OH, 1 of the surface's own O has changed site. That state's energy includes this, on which the methods can differ much. With 4 OH, the Hf atom has sunk back towards the slab, which undoes part of the rebuilding. By a learned potential, the surface with 4 OH on its Hf atom and 4 F fewer is metastable by about 0.6 eV. The whole face can rebuild to a lower form. Its own record lists a doubt.", "r²SCAN+rVV10": 0.43, "HSE06-D3(BJ)": 0.06, "rev-vdW-DF2": 0.1, "ωB97M-V": 0.39}, {"member": "fluorinated monoclinic ZrO₂(-111), with 18.0 F per nm²", "note": "[Zr with 3 OH] + H₂O → [Zr with 4 OH] + HF. It starts from a rebuilt surface, 0.85 eV below the prepared one in r²SCAN+rVV10, in which the Zr atom has already come out onto the surface, 6.4 Å from its site, and has 6 F as neighbours. An O and an F have also traded sites 8 Å from that atom, which gives 0.2 eV of that gain. With 3 OH, 1 of the surface's own O has changed site. That state's energy includes this, on which the methods can differ much. With 3 OH, the Zr atom has sunk back towards the slab, which undoes part of the rebuilding. On the surface ZrH₄O₄F₂ is held as an anion, with a Bader charge of -1.2. With 4 OH, 1 OH lies under the surface, and no way there was calculated. So that state's energy isn't that of binding on top. With 4 OH, 1 of the surface's own O has changed site. That state's energy includes this, on which the methods can differ much. With 4 OH, the Zr atom has sunk back towards the slab, which undoes part of the rebuilding. By DFT, the surface with 4 OH on its Zr atom and 4 F fewer is metastable by about 0.2 eV. The whole face can rebuild to a lower form. Its own record lists a doubt.", "r²SCAN+rVV10": 0.66, "HSE06-D3(BJ)": 0.27, "rev-vdW-DF2": 0.29, "ωB97M-V": 0.58}, {"member": "β-ZrF₄(100)", "note": "No reliable value was found."}, {"member": "β-ZrF₄(100) with one added ZrF₄ unit", "note": "[Zr with 3 OH] + H₂O → [Zr with 4 OH] + HF. It starts from a rebuilt surface, 0.06 eV below the prepared one in r²SCAN+rVV10, in which the Zr atom has 6 F as neighbours. HSE06-D3(BJ), rev-vdW-DF2 and above all RPBE put the prepared surface below the rebuilt one, which shifts their values wherever only one side is rebuilt. With 3 OH, 1 of the surface's own F has gone to a new site, and that state's energy includes this, on which the methods can differ much. With 4 OH, 1 of the surface's own F has gone to a new site, and that state's energy includes this, on which the methods can differ much.", "r²SCAN+rVV10": 0.34, "HSE06-D3(BJ)": 0.31, "rev-vdW-DF2": 0.33, "RPBE": 0.48, "ωB97M-V": 0.32}]}, {"quantity": "the energy for the atom to leave with its ligands, in eV", "methods_and_checks": ["A model of a step in thermal atomic layer etching. Materials and reagents are varied systematically, so this pair needn't be a known or workable etch. Each value is the energy of its equation's right side less the left, so a large positive one is a very unfavourable step. What isn't in square brackets is a gas. Each gas is the one written molecule, though some would condense or form dimers, as those of Al and Ga do strongly. Plane-wave PAW DFT, with no zero-point terms. Learned potentials proposed the structures, r²SCAN+rVV10 converged them, and any other method is a single point on those. RPBE has no dispersion term, so can put a state that dispersion binds, as it does a large adsorbed molecule, far too high. This sort missed our check against the temperatures at which chlorosilanes and TiCl₄ begin to etch fluoride powders, which tests only an order. Over 17 cases, the energy of an atom's whole removal from one flat face in r²SCAN+rVV10 put 28 of 38 like pairs (74%) in the measured order, where the mark was 75% and chance gives 50%. Those cases rest on seven slabs, and no other ligand or sort of surface was tested. With two or more ligands on the atom, one search alone can miss a far lower form. "], "members": [{"member": "HfF₄(100)", "note": "[Hf with 4 OH] → [vacancy] + Hf(OH)₄. With 4 OH, 1 OH lies under the surface, and no way there was calculated. So that state's energy isn't that of binding on top.", "r²SCAN+rVV10": 4.67, "HSE06-D3(BJ)": 4.26, "rev-vdW-DF2": 3.75, "RPBE": 1.58, "ωB97M-V": 4.7}, {"member": "SnF₄(001)", "note": "[Sn with 4 OH] → [vacancy] + Sn(OH)₄. On the surface SnH₄O₄F₂ is held as an anion, with a Bader charge of -1.2. With 4 OH, 2 OH lie under the surface, and no way there was calculated. So that state's energy isn't that of binding on top. Its own record lists a doubt.", "r²SCAN+rVV10": 5.77, "HSE06-D3(BJ)": 5.42, "rev-vdW-DF2": 4.75, "RPBE": 2.85, "ωB97M-V": 5.52}, {"member": "fluorinated monoclinic HfO₂(-111), with 18.3 F per nm²", "note": "[Hf with 4 OH] → [vacancy] + Hf(OH)₄. It starts from a rebuilt surface, 1.19 eV below the prepared one in r²SCAN+rVV10, in which the Hf atom has already come out onto the surface, 6.3 Å from its site, and has 6 F as neighbours. An O and an F have also traded sites 8 Å from that atom, which gives 0.2 eV of that gain. On the surface HfH₄O₄F₂ is held as an anion, with a Bader charge of -1.3. With 4 OH, 1 OH lies under the surface, and no way there was calculated. So that state's energy isn't that of binding on top. With 4 OH, 1 of the surface's own O has changed site. That state's energy includes this, on which the methods can differ much. With 4 OH, the Hf atom has sunk back towards the slab, which undoes part of the rebuilding. By a learned potential, the surface with 4 OH on its Hf atom and 4 F fewer is metastable by about 0.6 eV. The whole face can rebuild to a lower form. Its own record lists a doubt.", "r²SCAN+rVV10": 4.17, "HSE06-D3(BJ)": 4.0, "rev-vdW-DF2": 3.31, "RPBE": 0.75, "ωB97M-V": 4.22}, {"member": "fluorinated monoclinic ZrO₂(-111), with 18.0 F per nm²", "note": "[Zr with 4 OH] → [vacancy] + Zr(OH)₄. It starts from a rebuilt surface, 0.85 eV below the prepared one in r²SCAN+rVV10, in which the Zr atom has already come out onto the surface, 6.4 Å from its site, and has 6 F as neighbours. An O and an F have also traded sites 8 Å from that atom, which gives 0.2 eV of that gain. On the surface ZrH₄O₄F₂ is held as an anion, with a Bader charge of -1.2. With 4 OH, 1 OH lies under the surface, and no way there was calculated. So that state's energy isn't that of binding on top. With 4 OH, 1 of the surface's own O has changed site. That state's energy includes this, on which the methods can differ much. With 4 OH, the Zr atom has sunk back towards the slab, which undoes part of the rebuilding. By DFT, the surface with 4 OH on its Zr atom and 4 F fewer is metastable by about 0.2 eV. The whole face can rebuild to a lower form. Its own record lists a doubt.", "r²SCAN+rVV10": 4.01, "HSE06-D3(BJ)": 4.01, "rev-vdW-DF2": 3.29, "RPBE": 0.8, "ωB97M-V": 4.1}, {"member": "β-ZrF₄(100)", "note": "[Zr with 4 OH] → [vacancy] + Zr(OH)₄. With 4 OH, 1 OH lies under the surface, and no way there was calculated. So that state's energy isn't that of binding on top.", "r²SCAN+rVV10": 4.37, "HSE06-D3(BJ)": 4.0, "rev-vdW-DF2": 3.5, "RPBE": 1.29, "ωB97M-V": 4.36}, {"member": "β-ZrF₄(100) with one added ZrF₄ unit", "note": "[Zr with 4 OH] → [vacancy] + Zr(OH)₄. It starts from a rebuilt surface, 0.06 eV below the prepared one in r²SCAN+rVV10, in which the Zr atom has 6 F as neighbours. HSE06-D3(BJ), rev-vdW-DF2 and above all RPBE put the prepared surface below the rebuilt one, which shifts their values wherever only one side is rebuilt. With 4 OH, 1 of the surface's own F has gone to a new site, and that state's energy includes this, on which the methods can differ much.", "r²SCAN+rVV10": 3.42, "HSE06-D3(BJ)": 2.84, "rev-vdW-DF2": 2.51, "RPBE": 0.02, "ωB97M-V": 3.39}], "agreement": {"margin": 0.03, "all methods but RPBE": {"on_each_member's_sign": {"agree": 6, "disagree": 0}, "on_each_pair's_order": {"agree": 12, "disagree": 0, "too_close_to_tell": 3}}, "all methods": {"on_each_member's_sign": {"agree": 5, "disagree": 0, "too_close_to_tell": 1}, "on_each_pair's_order": {"agree": 12, "disagree": 1, "too_close_to_tell": 2}}, "HSE06-D3(BJ) against r²SCAN+rVV10": {"on_each_member's_sign": {"agree": 6, "disagree": 0}, "on_each_pair's_order": {"agree": 12, "disagree": 0, "too_close_to_tell": 3}, "mean_difference": -0.313, "mean_absolute_difference_as_percent_of_the_mean_size": 7.1, "mean_absolute_difference_in_changes_between_members_as_percent_of_their_mean_size": 26.1}, "rev-vdW-DF2 against r²SCAN+rVV10": {"on_each_member's_sign": {"agree": 6, "disagree": 0}, "on_each_pair's_order": {"agree": 14, "disagree": 0, "too_close_to_tell": 1}, "mean_difference": -0.883, "mean_absolute_difference_as_percent_of_the_mean_size": 20.1, "mean_absolute_difference_in_changes_between_members_as_percent_of_their_mean_size": 12.3}, "ωB97M-V against r²SCAN+rVV10": {"on_each_member's_sign": {"agree": 6, "disagree": 0}, "on_each_pair's_order": {"agree": 15, "disagree": 0}, "mean_difference": -0.02, "mean_absolute_difference_as_percent_of_the_mean_size": 1.7, "mean_absolute_difference_in_changes_between_members_as_percent_of_their_mean_size": 14.2}, "RPBE against r²SCAN+rVV10": {"on_each_member's_sign": {"agree": 5, "disagree": 0, "too_close_to_tell": 1}, "on_each_pair's_order": {"agree": 14, "disagree": 1}, "mean_difference": -3.19, "mean_absolute_difference_as_percent_of_the_mean_size": 72.4, "mean_absolute_difference_in_changes_between_members_as_percent_of_their_mean_size": 25.7}}}, {"quantity": "the energy of the whole removal from this site, in eV", "methods_and_checks": ["A model of a step in thermal atomic layer etching. Materials and reagents are varied systematically, so this pair needn't be a known or workable etch. Each value is the energy of its equation's right side less the left, so a large positive one is a very unfavourable step. What isn't in square brackets is a gas. Each gas is the one written molecule, though some would condense or form dimers, as those of Al and Ga do strongly. Plane-wave PAW DFT, with no zero-point terms. Learned potentials proposed the structures, r²SCAN+rVV10 converged them, and any other method is a single point on those. RPBE has no dispersion term, so can put a state that dispersion binds, as it does a large adsorbed molecule, far too high. This sort missed our check against the temperatures at which chlorosilanes and TiCl₄ begin to etch fluoride powders, which tests only an order. Over 17 cases, the energy of an atom's whole removal from one flat face in r²SCAN+rVV10 put 28 of 38 like pairs (74%) in the measured order, where the mark was 75% and chance gives 50%. Those cases rest on seven slabs, and no other ligand or sort of surface was tested. With two or more ligands on the atom, one search alone can miss a far lower form. "], "members": [{"member": "HfF₄(100)", "note": "[surface] + 4 H₂O → [vacancy] + Hf(OH)₄ + 4 HF.", "r²SCAN+rVV10": 5.91, "HSE06-D3(BJ)": 5.35, "rev-vdW-DF2": 4.88, "RPBE": 3.19, "ωB97M-V": 5.8}, {"member": "SnF₄(001)", "note": "[surface] + 4 H₂O → [vacancy] + Sn(OH)₄ + 4 HF. Its own record lists a doubt.", "r²SCAN+rVV10": 5.71, "HSE06-D3(BJ)": 5.04, "rev-vdW-DF2": 4.31, "RPBE": 2.65, "ωB97M-V": 5.34}, {"member": "fluorinated monoclinic HfO₂(-111), with 18.3 F per nm²", "note": "[surface] + 4 H₂O → [vacancy] + Hf(OH)₄ + 4 HF. It starts from a rebuilt surface, 1.19 eV below the prepared one in r²SCAN+rVV10, in which the Hf atom has already come out onto the surface, 6.3 Å from its site, and has 6 F as neighbours. An O and an F have also traded sites 8 Å from that atom, which gives 0.2 eV of that gain. The whole face can rebuild to a lower form. Its own record lists a doubt.", "r²SCAN+rVV10": 5.04, "HSE06-D3(BJ)": 4.71, "rev-vdW-DF2": 4.38, "RPBE": 3.41, "ωB97M-V": 4.98}, {"member": "fluorinated monoclinic ZrO₂(-111), with 18.0 F per nm²", "note": "[surface] + 4 H₂O → [vacancy] + Zr(OH)₄ + 4 HF. It starts from a rebuilt surface, 0.85 eV below the prepared one in r²SCAN+rVV10, in which the Zr atom has already come out onto the surface, 6.4 Å from its site, and has 6 F as neighbours. An O and an F have also traded sites 8 Å from that atom, which gives 0.2 eV of that gain. The whole face can rebuild to a lower form. Its own record lists a doubt.", "r²SCAN+rVV10": 5.04, "HSE06-D3(BJ)": 4.69, "rev-vdW-DF2": 4.4, "RPBE": 3.39, "ωB97M-V": 4.94}, {"member": "β-ZrF₄(100)", "note": "[surface] + 4 H₂O → [vacancy] + Zr(OH)₄ + 4 HF.", "r²SCAN+rVV10": 5.84, "HSE06-D3(BJ)": 5.33, "rev-vdW-DF2": 4.87, "RPBE": 3.15, "ωB97M-V": 5.72}, {"member": "β-ZrF₄(100) with one added ZrF₄ unit", "note": "[surface] + 4 H₂O → [vacancy] + Zr(OH)₄ + 4 HF. It starts from a rebuilt surface, 0.06 eV below the prepared one in r²SCAN+rVV10, in which the Zr atom has 6 F as neighbours. HSE06-D3(BJ), rev-vdW-DF2 and above all RPBE put the prepared surface below the rebuilt one, which shifts their values wherever only one side is rebuilt.", "r²SCAN+rVV10": 4.49, "HSE06-D3(BJ)": 3.77, "rev-vdW-DF2": 3.51, "ωB97M-V": 4.35}]}, {"quantity": "the energy of the whole removal from the bulk crystal, in eV", "methods_and_checks": ["A model of a step in thermal atomic layer etching. Materials and reagents are varied systematically, so this pair needn't be a known or workable etch. Each value is the energy of its equation's right side less the left, so a large positive one is a very unfavourable step. What isn't in square brackets is a gas. Each gas is the one written molecule, though some would condense or form dimers, as those of Al and Ga do strongly. Plane-wave PAW DFT, with no zero-point terms. Learned potentials proposed the structures, r²SCAN+rVV10 converged them, and any other method is a single point on those. RPBE has no dispersion term, so can put a state that dispersion binds, as it does a large adsorbed molecule, far too high. This sort missed our check against the temperatures at which chlorosilanes and TiCl₄ begin to etch fluoride powders, which tests only an order. Over 17 cases, the energy of an atom's whole removal from one flat face in r²SCAN+rVV10 put 28 of 38 like pairs (74%) in the measured order, where the mark was 75% and chance gives 50%. Those cases rest on seven slabs, and no other ligand or sort of surface was tested. With two or more ligands on the atom, one search alone can miss a far lower form. "], "members": [{"member": "HfF₄(100)", "note": "[Hf's share of the crystal] + 4 H₂O → Hf(OH)₄ + 4 HF. It doesn't depend on the face.", "r²SCAN+rVV10": 4.99, "HSE06-D3(BJ)": 4.5, "rev-vdW-DF2": 4.17, "RPBE": 2.87, "ωB97M-V": 4.89}, {"member": "SnF₄(001)", "note": "[Sn's share of the crystal] + 4 H₂O → Sn(OH)₄ + 4 HF. It doesn't depend on the face. Its own record lists a doubt.", "r²SCAN+rVV10": 3.27, "HSE06-D3(BJ)": 2.74, "rev-vdW-DF2": 2.5, "RPBE": 1.47, "ωB97M-V": 3.01}, {"member": "β-ZrF₄(100)", "note": "[Zr's share of the crystal] + 4 H₂O → Zr(OH)₄ + 4 HF. It doesn't depend on the face.", "r²SCAN+rVV10": 4.98, "HSE06-D3(BJ)": 4.52, "rev-vdW-DF2": 4.19, "RPBE": 2.87, "ωB97M-V": 4.85}, {"member": "β-ZrF₄(100) with one added ZrF₄ unit", "note": "[Zr's share of the crystal] + 4 H₂O → Zr(OH)₄ + 4 HF. It doesn't depend on the face.", "r²SCAN+rVV10": 4.98, "HSE06-D3(BJ)": 4.52, "rev-vdW-DF2": 4.19, "RPBE": 2.87, "ωB97M-V": 4.85}], "agreement": {"margin": 0.03, "all methods but RPBE": {"on_each_member's_sign": {"agree": 4, "disagree": 0}, "on_each_pair's_order": {"agree": 3, "disagree": 0, "too_close_to_tell": 3}}, "all methods": {"on_each_member's_sign": {"agree": 4, "disagree": 0}, "on_each_pair's_order": {"agree": 3, "disagree": 0, "too_close_to_tell": 3}}, "HSE06-D3(BJ) against r²SCAN+rVV10": {"on_each_member's_sign": {"agree": 4, "disagree": 0}, "on_each_pair's_order": {"agree": 3, "disagree": 0, "too_close_to_tell": 3}, "mean_difference": -0.485, "mean_absolute_difference_as_percent_of_the_mean_size": 10.6, "mean_absolute_difference_in_changes_between_members_as_percent_of_their_mean_size": 4.7}, "rev-vdW-DF2 against r²SCAN+rVV10": {"on_each_member's_sign": {"agree": 4, "disagree": 0}, "on_each_pair's_order": {"agree": 3, "disagree": 0, "too_close_to_tell": 3}, "mean_difference": -0.793, "mean_absolute_difference_as_percent_of_the_mean_size": 17.4, "mean_absolute_difference_in_changes_between_members_as_percent_of_their_mean_size": 2.9}, "ωB97M-V against r²SCAN+rVV10": {"on_each_member's_sign": {"agree": 4, "disagree": 0}, "on_each_pair's_order": {"agree": 3, "disagree": 0, "too_close_to_tell": 3}, "mean_difference": -0.155, "mean_absolute_difference_as_percent_of_the_mean_size": 3.4, "mean_absolute_difference_in_changes_between_members_as_percent_of_their_mean_size": 9.3}, "RPBE against r²SCAN+rVV10": {"on_each_member's_sign": {"agree": 4, "disagree": 0}, "on_each_pair's_order": {"agree": 3, "disagree": 0, "too_close_to_tell": 3}, "mean_difference": -2.04, "mean_absolute_difference_as_percent_of_the_mean_size": 44.7, "mean_absolute_difference_in_changes_between_members_as_percent_of_their_mean_size": 18.6}}}]}